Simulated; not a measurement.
{"formula": "K2CuCdF6", "space_group": "P4/mmm", "property": "relaxed structure and formation energy", "method": {"name": "r²SCAN", "program": "dft", "known_error": "On oxides and halides in our tests, it missed measured formation enthalpies by 0.07 eV per atom and volumes by 1% on average. Its competing phases and elements may have used any of our builds. Put on one zero, their energies agreed within 0.13 meV per atom in nine of ten, but about one magnetic run in fifty ended in another state."}, "notes": ["A learned potential took the relaxation's first steps, and DFT finished it. No distortion of lower symmetry was looked for, except any that an order of spins or orbitals brings, so the crystal may be unstable against one.", "The hull is built from a list of measured and predicted phases of these elements, in the same method. Most of those were relaxed by a learned potential and then loosely by DFT, which in a few left the potential's cell as it was.", "In our tests the cohesive energies of 22 transition metals missed by 0.4 eV per atom on average, and a compound carries its elements' errors in proportion.", "A label such as F1 counts that element's sites, in the structure's order.", "The formation energy is relative to bcc K, fcc Cu, hcp Cd and F₂ molecules.", "Our list of phases has no other structure of this formula, so none was compared.", "Its gap is called direct or indirect in the zone of the magnetic cell, which is twice as large as the crystal's primitive cell and folds its bands.", "r²SCAN can choose the wrong magnetic order, or give one to a crystal that really has none."], "caution": "Some of these results are doubtful; see the notes after them.", "values": {"formation_energy_eV_per_atom": -2.51, "energy_above_hull_meV_per_atom": 38, "cohesive_energy_eV_per_atom": 3.7, "band_gap_eV": 0.63, "gap_is_direct": false, "least_direct_gap_eV": 0.75, "density_g_per_cm3": 4.11, "volume_Å3_per_atom": 14.88, "magnetic_order": "antiferromagnetic", "kind_of_order_is_decided_in_this_method": true, "net_moment_μB_per_formula_unit": 0.0, "dimensions_of_bonding": 3, "is_polar": false, "nearest_neighbours_Å": {"Cu–F": 1.93, "Cd–F": 2.18, "K–F": 2.91}, "neighbours": {"K": "12 F (4 at 2.91 and 8 at 3.01 Å) [KF₁₂ cuboctahedron]", "Cu": "6 F (4 at 1.93 and 2 at 2.19 Å) [CuF₆ octahedron, uneven bonds]", "Cd": "6 F (4 at 2.18 and 2 at 2.19 Å) [CdF₆ octahedron]", "F1": "2 Cu at 2.19 Å (180° apart) and 4 K at 2.91 Å", "F2": "2 Cd at 2.19 Å (180° apart) and 4 K at 2.91 Å", "F3": "1 Cu at 1.93 Å, 1 Cd at 2.18 Å (Cu–F–Cd 180°) and 4 K at 3.01 Å"}, "shortest_distances_of_other_pairs_Å": {"K–Cu": 3.65, "K–Cd": 3.65}, "lowest_mixture_of_other_formulas": [{"formula": "KCdF3", "space_group": "Pnma", "share_of_atoms": 0.5, "formation_energy_eV_per_atom": -2.707, "structure_is_from": "the Materials Project"}, {"formula": "KCuF3", "space_group": "I4/mcm", "share_of_atoms": 0.5, "formation_energy_eV_per_atom": -2.39, "structure_is_from": "the Materials Project"}], "energy_above_that_mixture_meV_per_atom": 38}, "structure": {"cell": {"a": 5.825, "c": 4.385}, "sites": [["K", "2e", 0, 0.5, 0.5], ["Cu", "1a", 0, 0, 0], ["Cd", "1c", 0.5, 0.5, 0], ["F", "1b", 0, 0, 0.5], ["F", "1d", 0.5, 0.5, 0.5], ["F", "4j", 0.2348, 0.2348, 0]], "relaxed_in": "r²SCAN", "before_relaxation": {"source": "a calculated one, made by putting other elements into a structure from the Materials Project or the Crystallography Open Database and relaxing it with the learned potential PET-OMat", "space_group": "P4/mmm", "cell": {"a": 5.971, "c": 4.391}, "sites": [["K", "2e", 0, 0.5, 0.5], ["Cu", "1a", 0, 0, 0], ["Cd", "1c", 0.5, 0.5, 0], ["F", "1b", 0, 0, 0.5], ["F", "1d", 0.5, 0.5, 0.5], ["F", "4j", 0.2354, 0.2354, 0]]}}, "notes_on_the_results": {"notes": ["Through its 6 F, Cu shares corners with 2 Cu (Cu–F–Cu 180°) and 4 Cd. Through its 6 F, Cd shares corners with 4 Cu and 2 Cd (Cd–F–Cd 180°). That count leaves out K.", "Without a U, the gap in r²SCAN of a compound with moments on an open d shell can be several times too narrow."]}, "run_times": {"relaxation_and_ground_state": ["r²SCAN single point, 10 runs: from 9 s (10 atoms, 180 k-points, light settings) to 35 s (10 atoms, 576 k-points, spin-polarised) on 4 vCPUs (Intel Xeon), summing to 3.5 min.", "r²SCAN single point, 3 runs (20 atoms, spin-polarised): from 8 s (90 k-points, light settings) to 18 s (96 k-points, light settings) on 16 vCPUs (Intel Xeon), summing to 43 s.", "r²SCAN relaxation (10 atoms, 250 k-points, spin-polarised, 6 steps): 18 s on 16 vCPUs (Intel Xeon).", "r²SCAN single point with band energies, 2 runs (20 atoms, 288 k-points, spin-polarised): 23 s (bands at 20 k-points) and 35 s (bands at 57 k-points) on 16 vCPUs (Intel Xeon).", "Together these used 46 vCPU-minutes."]}}